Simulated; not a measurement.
{"formula": "Cu2Ti3Sb(PO4)6", "space_group": "R3", "property": "refractive index and optical absorption", "method": {"name": "r²SCAN+U by independent particles, moved to HSE06's gap, without excitons, local fields, phonons or spin–orbit coupling", "program": "dft", "known_error": "We have no test on magnets, and in our tests on 54 other crystals with direct gaps over 1.2 eV, it missed the refractive index measured below the gap by 3% on average."}, "notes": ["HSE06 can hold up moments and open a false gap in a compound that is really a metal, as many with one d electron or a mixed valence are.", "The onsets share the error of HSE06's gap. In our tests on seven magnetic oxides of Ti or V, HSE06's gap was 0.9 to 2.2 eV wider than the measured one.", "Coordinates of k are in the reciprocal axes of the conventional cell.", "The remaining notes are on the crystal's structure and ground state.", "r²SCAN binds monovalent Cu in oxides too weakly against divalent Cu and the metal, by about 0.1 eV for each Cu atom in our test against measurement. So it makes Cu₂O unstable against CuO and Cu, though the real one is stable.", "r²SCAN+U can choose the wrong magnetic order, or give one to a crystal that really has none.", "A U can give moments to a compound with one d electron that really has none, as it does the metal SrVO₃, and VO₂, whose ions really pair."], "caution": "Some of these results are doubtful; see the notes after them.", "structure": {"cell": {"a": 8.612, "c": 21.101}, "sites": [["Cu", "3a", 0, 0, 0.0014], ["Cu", "3a", 0, 0, 0.494], ["Ti", "3a", 0, 0, 0.1356], ["Ti", "3a", 0, 0, 0.3506], ["Ti", "3a", 0, 0, 0.6357], ["Sb", "3a", 0, 0, 0.8526], ["P", "9b", 0.0001, 0.7085, 0.243], ["P", "9b", 0.0456, 0.373, 0.4099], ["O", "9b", -0.0058, 0.8082, 0.302], ["O", "9b", 0.0056, 0.8026, 0.1824], ["O", "9b", -0.0111, 0.1776, 0.6861], ["O", "9b", 0.022, 0.1846, 0.4118], ["O", "9b", 0.0287, 0.8421, 0.9142], ["O", "9b", 0.1495, 0.4627, 0.4722], ["O", "9b", 0.1655, 0.4679, 0.7409], ["O", "9b", 0.1596, 0.6754, 0.2438]], "relaxed_in": "r²SCAN+U (U = 1.4 eV on Ti)", "starting_structure": "a calculated one from the Materials Project"}, "values": {"refractive_index_at_long_wavelengths": 2.0, "electronic_permittivity": 3.98, "refractive_index_at_589_nm": 2.06, "refractive_index_at_589_nm_by_polarisation": {"across c": 1.86, "along c": 2.42}, "birefringence_at_long_wavelengths": 0.297, "birefringence_at_589_nm": 0.564, "abbe_number": null, "onset_of_direct_absorption_at_1_per_μm_eV": 1.34, "onset_above_band_gap_eV": 0.0, "onset_of_direct_absorption_at_10_per_μm_eV": 1.34, "direct_absorption_at_589_nm_per_μm": 24, "efficiency_of_an_ideal_solar_cell_0.5_μm_thick_by_direct_absorption_percent": 30.7}, "ground_state": {"method": "r²SCAN+U", "program": "dft", "energy_above_hull_meV_per_atom": 59, "magnetic_order": "ferromagnetic", "kind_of_order_is_decided_in_this_method": false}, "notes_on_the_results": {"notes": ["Every transition is moved up by 0.86 eV, which makes the least direct gap 1.34 eV, as in HSE06. That is also its band gap.", "The transition across r²SCAN+U's least direct gap, at the zone-boundary point k = (0, 0.5, 1), is weak: its Kane energy 2|p|²/m is 0.04 eV, as a mean over polarisations (0.00 across c and 0.11 along c). That is summed over the 2 transitions within about 0.03 eV of the lowest. No transition at that point up to 3.0 eV higher has a mean Kane energy of 1 eV. But absorption is strong just above that gap, so the transition across the least direct gap doesn't describe the edge.", "Up to 8 eV, the mean ε₂, smoothed by 0.1 eV, has 5 peaks, of which the lowest in energy and the most prominent are 2.3 at 2.1 eV, 1.1 at 2.5 eV, 2.8 at 5.2 eV and 2.0 at 7.0 eV.", "Light of 589 nm lies above the direct gap, so the index there is the real part of a complex one, which we haven't tested and which can change fast with the wavelength. The mean index doesn't rise from 656 nm to 486, where it is 2.10 and 1.38, so it has no Abbe number.", "Sunlight (AM1.5G) offers 34.9 mA/cm² above the band gap of 1.34 eV, of which a film 500 nm thick on a mirror, with no reflection at its front, absorbs 31.9. With only the radiative loss of a perfect absorber with that gap, a film's efficiency would be 30.7%. That is as uncertain as the absorption near the edge.", "The shift exceeds the gap that it corrects, so the strength of the absorption near the edge is uncertain. Where that absorption is strong, the index is uncertain too, even at long wavelengths. In a magnet one shift for all transitions is crude, and those within an ion's own shell, which colour many such crystals, are missing. If p, d or f levels of Sb form a band edge, spin–orbit coupling mixes them, which can brighten a weak or forbidden transition, though not one that parity forbids.", "The remaining notes are on the crystal's structure and ground state.", "The magnetic order is undecided, since the lowest states are too close to rank with confidence. The spins lie 8.6 Å or more apart and hardly couple, so they would be paramagnetic at all but the lowest temperatures."]}, "run_times": {"this_property": ["HSE06 single point with band energies (36 atoms, 16 k-points, bands at 2 k-points, spin-polarised): 2.0 min on 16 vCPUs (AMD EPYC).", "r²SCAN+U single point with independent-particle optics (36 atoms, 98 k-points, 248 bands, k·p interpolation between the k-points, spin-polarised): 2.1 min on 16 vCPUs (AMD EPYC).", "r²SCAN+U single point with independent-particle optics (36 atoms, 98 k-points, 1 k-point for the optics, 56 empty bands, spin-polarised): 87 s on 16 vCPUs (AMD EPYC).", "Together these used 90 vCPU-minutes."]}}